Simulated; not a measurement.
{"film": "amorphous In–Zn oxide (In:Zn = 5:1)", "defect": "one H in an oxygen vacancy", "method": "Plane-wave PAW DFT in VASP 6.6.1, with the potentials In_d, Ga_d_GW, Zn, O and H, at 450 eV, in a periodic amorphous cell of about 72 metal atoms, made self-consistent at the one k-point (¼, ¼, ¼). Each run begins with a rough one in PBEsol, which in a charged cell gives a BRMIX warning, as it starts from neutral atoms. Every run is a single point at a structure that r²SCAN relaxed in our DFT code, in a cell that a learned potential had quenched. A defect's structure is a minimum from a search about one site. It needn't be the lowest there, nor its charge the stable one. The cell has one defect for about 100 O, and a uniform background cancels any charge. Its O are matched to the perfect film's by the least movement, which also names any vacant site, and a distance from the defect is from the nearest of that site and its H. r²SCAN and LAK are meta-GGAs, and HSE06 is a screened hybrid. A quadrupole coupling, as NMR sees it, is C_Q = eQV_zz/h, where V_zz is the largest principal value in size of the electric field gradient at the nucleus, with the atoms at rest and no spin. η is that tensor's asymmetry, from 0 to 1, and near 1 the sign of C_Q means little. Q is 2.85783 for ²H, −25.58 for ¹⁷O, 772 for ¹¹⁵In, 107 for ⁷¹Ga and 122 for ⁶⁷Zn, in mb (Pyykkö, Mol. Phys. 116, 1328, 2018), the last good to 8%. The cores are frozen, so their polarisation is left out. The atoms described are any H, any hydroxyl's O, the nearest metal to any H on metal and, where electrons are trapped, the nearby metal or pair of metals whose spheres gain most s electrons in r²SCAN. Beside an H, those must also match the metals that hold the electrons in our DFT code. If that leaves no O or no metal, the most changed one is added, which is that within 4 Å whose 1s level the defect moves most, up or down. In, Ga and Zn count as bonded to O within 2.65, 2.35 and 2.5 Å, and to H within 2.45, 2.2 and 2.25, and H to O within 1.3.", "film's_making": "The film is modelled by 7 cubic, periodic and stoichiometric cells of 174 atoms, with no surface and no hydrogen of their own. A learned potential cooled each from a melt, at 30 K/ps from 1,900 to 700 K, at no pressure. Most compositions were cooled more slowly, but those like this one then tend to crystallise. 1 more of this film's cells was dropped for beginning to crystallise. r²SCAN relaxed the cells to zero pressure, though a cube keeps a shear stress of about 1 GPa, and aged them: it put a vacancy (neutral, and +2) or a proton at each O, or a hydride beside each metal atom, relaxed, undid that and relaxed again, and kept any form that was over 0.04 eV lower with no O–O or metal–metal bond. A wider search can still find lower ones. A sputtered or ALD film isn't made so, and its structure may differ.", "known_errors": "Against PySCF's r²SCAN with all electrons in 11 small molecules, the gradients at In, Ga and Zn were on average 10 to 12% too small with the usual potentials, and 2 to 4% with semicore ones, which free the next s and p shells. With either they were about 4% too small at O, and 3% too large at H. In four cells of amorphous InGaZnO₄, semicore potentials raised In's by 10%, Ga's by 9% and Zn's by 4%. No value here is corrected for that. In five defects' cells with the usual potentials, a cutoff of 600 eV or four k-points moved an element's in r²SCAN by under 1% on average. No larger cell was tried, and no second code has repeated a film.", "lab_check": "Against seven measured couplings of Zn, Ga and O in crystalline oxides and hydroxides, r²SCAN's median miss was 20%, which misses our bar of 15%, LAK's 20% and HSE06's 18%. r²SCAN's were 20 to 26% too small at three Ga, 43% at the one Zn, and up to 17% too large at three O. With semicore potentials, which we tried afterwards, its median miss was 18%. We found none at In or H, or in a film.", "series": "Quadrupole couplings: single H atoms in oxygen vacancies in amorphous In–Zn oxide (In:Zn = 5:1)", "cell": {"name": "cell 1, site 151", "atoms_with_no_defect": "In60 Zn12 O102", "side_Å": 13.3, "film's_density_g/cm³": 6.63}, "charge": "+1", "hydrogen_is": "H on metal", "metals_about_the_vacant_site_in_the_perfect_film": "In4Zn", "atoms_within_4_Å_of_the_defect_or_described_below,_by_their_numbers_in_this_cell,_xyz_in_Å": "the vacant site: -0.54 0.26 0.36; H 173: 0.00 0.00 0.00; Zn 68: -0.33 -1.65 0.13; In 59: 0.25 0.86 -1.78; O 82: -2.16 0.22 -1.66; In 57: 0.93 0.23 2.53; O 109: 0.64 2.23 1.66; In 28: -1.22 2.89 0.84; O 86: 0.26 -1.79 2.11; In 49: -3.36 -0.10 0.16; O 169: 0.38 -1.18 -2.58; O 125: -0.68 2.76 -1.20; O 116: 2.67 0.43 1.36; O 123: -3.12 2.02 0.19; Zn 69: 2.29 2.11 0.49; O 88: 2.24 1.74 -1.50; O 167: -0.93 0.14 3.61; O 118: 0.87 -3.18 -0.16; O 130: -1.97 -2.59 -0.60; O 91: -3.10 -1.45 1.77; Zn 71: -1.56 -1.14 -2.98; O 98: 3.08 -1.30 -1.49; In 47: -1.61 -1.85 3.31; O 149: -2.21 2.84 2.70; In 12: -2.79 2.30 -2.06; In 13: 3.82 -0.92 0.34; In 5: 1.74 -2.80 -2.19; O 161: 0.14 1.46 -3.72", "nuclei": [{"nucleus": "²H of atom 173", "is": "an H on metal", "neighbours_(and_how_many_O_each_metal_has)": "Zn at 1.68 Å (3 O), In at 1.99 Å (5 O); nearest O at 2.73 and 2.78 Å", "C_Q_MHz": {"r²SCAN": 0.046, "LAK": 0.047, "HSE06": 0.048}, "η": {"r²SCAN": 0.58, "LAK": 0.59, "HSE06": 0.56}}, {"nucleus": "¹⁷O of atom 91", "is": "the most changed O within 4 Å", "neighbours_(and_how_many_O_each_metal_has)": "Zn at 2.00 Å (4 O), In at 2.11 Å (5 O), In at 2.19 Å (5 O), In at 2.40 Å (6 O)", "from_the_defect_Å": 3.39, "in_the_perfect_film": "Zn at 1.95 Å (4 O), In at 2.14 Å (6 O), In at 2.15 Å (5 O), In at 2.47 Å (6 O)", "moved_from_there_Å": 0.09, "in_the_perfect_film_in_r²SCAN": {"C_Q_MHz": -3.14, "η": 0.68}, "C_Q_MHz": {"r²SCAN": -3.5, "LAK": -3.34, "HSE06": -3.69}, "η": {"r²SCAN": 0.42, "LAK": 0.42, "HSE06": 0.4}}, {"nucleus": "⁶⁷Zn of atom 68", "is": "the nearest metal to an H on metal", "neighbours": "O at 1.96, 2.02 and 2.08 Å; H at 1.68 Å; nearest metal Zn at 2.79 Å", "from_the_defect_Å": 1.68, "in_the_perfect_film": "O at 1.98, 2.04, 2.05, 2.17 and 2.24 Å; nearest metal In at 2.99 Å", "moved_from_there_Å": 0.2, "in_the_perfect_film_in_r²SCAN": {"C_Q_MHz": -18.5, "η": 0.55}, "C_Q_MHz": {"r²SCAN": 20.6, "LAK": 21.0, "HSE06": 21.0}, "η": {"r²SCAN": 0.51, "LAK": 0.51, "HSE06": 0.53}}], "other_atoms_within_4_Å": {"columns": "the atom (and its neighbours), its distance from the defect in Å, C_Q in MHz in the perfect film in r²SCAN, the same here in r²SCAN, LAK and HSE06, and η here in r²SCAN", "rows": ["In 59 (5 O and 1 H, was 6 O) 1.99 192 201 200 210 0.83", "O 82 (In3Zn) 2.59 3.09 3.64 3.35 3.83 0.60", "In 57 (5 O, was 6 O) 2.62 -164 -189 -186 -201 0.21", "O 109 (In3Zn) 2.64 -1.43 -1.84 -1.72 -1.95 0.70", "In 28 (5 O, was 6 O) 2.76 273 218 216 229 0.86", "O 86 (In3Zn) 2.78 2.06 1.33 1.28 1.47 0.09", "In 49 (5 O, was 6 O) 2.85 -194 217 214 227 0.66", "O 169 (In3Zn, was In2Zn2) 2.86 -2.27 -2.34 -2.14 -2.50 0.37", "O 125 (In4) 2.95 -1.81 -1.70 -1.63 -1.79 0.81", "O 116 (In2Zn) 3.03 4.92 5.03 4.61 5.26 0.49", "O 123 (In4) 3.13 1.25 1.36 1.10 1.52 0.71", "Zn 69 (4 O) 3.15 23.4 -21.8 -22.1 -22.8 0.77", "O 88 (In3Zn) 3.21 -2.74 -2.69 -2.56 -2.85 0.78", "O 167 (In3Zn) 3.27 1.90 -1.69 -1.55 -1.75 0.79", "O 118 (In2Zn2) 3.30 1.84 -2.09 -1.92 -2.26 0.51", "O 130 (In2Zn2, was In3Zn) 3.31 2.91 -2.05 -2.01 -2.06 0.68", "Zn 71 (4 O) 3.55 -14.2 17.6 18.1 18.1 0.55", "O 98 (In3) 3.66 5.77 5.66 5.20 5.97 0.55", "In 47 (5 O) 3.78 -232 -297 -296 -314 0.90", "O 149 (In3Zn) 3.86 1.51 -1.78 -1.78 -1.78 0.64", "In 12 (6 O) 3.88 191 170 168 180 0.62", "In 13 (4 O) 3.94 310 314 311 332 0.82", "In 5 (6 O) 3.96 -186 -179 -178 -189 0.19", "O 161 (In2Zn, was In3Zn) 3.99 3.51 4.18 3.87 4.38 0.61"]}, "run_times": ["r²SCAN ground state, with core levels and field gradients, in VASP, 2 runs (174 atoms): 740 to 830 s each on 16 vCPUs (AMD EPYC).", "LAK ground state, with core levels and field gradients, in VASP (174 atoms): 658 s on 16 vCPUs (Intel Xeon).", "HSE06 ground state, with core levels and field gradients, in VASP (174 atoms): 3,456 s on 16 vCPUs (AMD EPYC)."]}